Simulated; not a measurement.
{"formula": "RbGdO2", "space_group": "R-3m", "property": "altermagnetism and spin splitting", "method": {"name": "r²SCAN", "program": "dft", "known_error": "Its classing of a given order agreed with a second analysis for all 137 antiferromagnets in our tests, so it is as sure as the calculated order and structure."}, "notes": ["These values belong to the calculated collinear order, which may well not be the real one, and another order would have others.", "The remaining notes are on the crystal's structure and ground state.", "The gap in r²SCAN is typically 20 to 30% too narrow, by our tests.", "r²SCAN can choose the wrong magnetic order, or give one to a crystal that really has none."], "values": {"is_altermagnet": false, "largest_spin_moment_within_a_sphere_μB": 6.87}, "structure": {"cell": {"a": 3.542, "c": 19.568}, "sites": [["Rb", "3a", 0, 0, 0], ["Gd", "3b", 0, 0, 0.5], ["O", "6c", 0, 0, 0.2261]], "relaxed_in": "r²SCAN", "starting_structure": "a measured one from the Crystallography Open Database"}, "ground_state": {"method": "r²SCAN", "program": "dft", "energy_above_hull_meV_per_atom": 0, "magnetic_order": "antiferromagnetic"}, "notes_on_the_results": {"notes": ["In the calculated order, spins are opposed in 2/3 of the Gd–Gd pairs at 3.54 Å. The real crystal's pattern can be another.", "It isn't an altermagnet, since a translation takes one spin's atoms to the other's, which makes the two spins' bands the same at every k-point. None of the orders that were searched is one."]}}